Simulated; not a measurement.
{"material": "P6₃/m Nb₃S₄(11-20) on I4₁md NbP(001)", "family": "joints between two conductors", "design": {"substrate": "NbP", "film": "Nb3S4", "fit": 1}, "method": "One abrupt interface between two stoichiometric slabs in vacuum, at 0 K, with the film strained to the substrate. Indices are on the axes of each space group's standard setting. Each crystal was relaxed beforehand in r²SCAN+rVV10 in VASP. The learned potential PET-MAD ranked its faces and endings, and with D3 chose the arrangement, and but for magnetic metals and some other magnets set the film's thinning and inner displacements and each slab's far face, which DFT holds as they are. On earlier builds of our DFT code (PAW, 480 eV, dipole correction), r²SCAN+rVV10 first relaxed up to 6 Å on each side of the interface, and the same atoms of each slab alone, for up to three pairs of endings. The reported pair is the one that then had the highest work of separation less the cost of its two cuts, which is the potential's less what the bare slabs gain in DFT. The (001) of NbP is cut with its metal outermost. Wherever its bare slab's outer plane isn't yet wholly of P, the method starts that slab again with its outer bilayer slid and turned over, so that each Nb lies over an atom of P in the next bilayer, and each P over one of Nb. The film is then joined to the substrate again. PET-MAD, with D3, tries 48 placings of the two relaxed slabs as rigid bodies, and r²SCAN+rVV10 relaxes the best. That cell ends 0.11 J/m² above the first, so the first is reported. In the reported joined cell, NbP's outer plane is still wholly of Nb. The other bare slab is the search's own, and may not be its lowest.", "check_against_measurements": {"summary": "The works were compared with published values for 30 pairs. The 6 pairs of solid elements, whose values rest on estimated surface energies, were 0.27 J/m² off (root mean square), but the 24 of a metal on a carbide, nitride or boride, mostly measured as liquid drops and then raised by 28% (the median by which the solid metals' calculated surface energies exceed their liquids' measured surface tensions), were 1.3 J/m² too high on average, and their differences hardly beat predicting none (1.15 against 1.26 J/m²). The work functions of 41 faces, nearly all of elements, were 0.31 eV off, and 0.11 eV too low on average. Works between other compounds, and the distance, are unchecked. About a fifth of the library was added after this comparison: most of its magnets, ordered alloys and semimetals, every crystal of over 24 atoms, and those with Pr, Nd or a noble gas.", "properties": {"work of separation": {"bar": "missed, with an error in a change of 1.18 J/m², against a bar of 0.45 and 1.44 for predicting no change", "least_change_taken_as_resolved": "1.45 J/m²"}, "contact potential": {"bar": "missed, with an error in a change of 0.41 eV, against a bar of 0.30 and 0.82 for predicting no change", "least_change_taken_as_resolved": "0.45 eV"}}}, "warnings": ["Nothing tests how far the two crystals would react in time, or whether this interface could be grown. Other faces, endings or oxygen contents can give very different values."], "caution": "Some of these results are doubtful; see the notes after them.", "substrate": {"formula": "NbP", "space_group": "I4_1md", "lattice_lengths_A": [3.334, 3.334, 11.399], "face": "(001)", "cells_in_the_ending": 1, "outer_planes_before_relaxing": "Nb, P at 0.9 Å, Nb at 2.8 Å", "on_the_relaxed_bare_face": "each element's outermost atom lies at a depth of 0.0 Å for P and 0.9 Å for Nb", "bare_work_function_eV": 4.59}, "film": {"formula": "Nb3S4", "space_group": "P6_3/m", "lattice_lengths_A": [9.586, 9.586, 3.385], "face": "(11-20)", "cells_in_the_ending": 1, "outer_planes_before_relaxing": "S, Nb at 0.7 Å, NbS at 1.2 Å, NbS₂ at 1.9 Å (the cut goes through a plane of S₂, and leaves it partly filled, with S)", "on_the_relaxed_bare_face": "each element's outermost atom lies at a depth of 0.0 Å for S and 1.1 Å for Nb", "note": "The lattice lengths are the unstrained crystal's, and the bare levels the strained film's.", "bare_work_function_eV": 4.76}, "fit": "1 cell of Nb₃S₄(11-20) on 5 of NbP(001), with [0001] along [010], in 55.6 Å² and 92 atoms; the film is strained by +0.4% and −1.5% in the plane and +0.8% along its normal", "values": {"work_of_separation_J_per_m2": 0.96, "shortest_distance_across_A": null, "contact_potential_eV": 0.17}, "standard_errors": {}, "definitions": {"work_of_separation_J_per_m2": "The energy to part the interface into two relaxed slabs, with the film still strained.", "shortest_distance_across_A": "The shortest distance between an atom of the substrate and one of the film.", "contact_potential_eV": "The film's work function less the substrate's, on the bare faces that join."}, "search": ["the learned potential PET-MAD, with D3's dispersion, relaxed 32 placings, and has a work of separation of 2.59 J/m² for this one, against its own bare slabs", "NbP ends, before relaxing and in one cell of its face, in Nb, P at 0.9 Å, Nb at 2.8 Å", "Nb₃S₄ ends, before relaxing and in one cell of its face, in S, Nb at 0.7 Å, NbS at 1.2 Å, NbS₂ at 1.9 Å (the cut goes through a plane of S₂, and leaves it partly filled, with S)"], "other_endings": [], "bonding": null, "structure": {"cell_A": [[3.334, 0.0, 0.0], [0.0, 16.672, 0.0], [0.0, 0.0, 40.96]], "symbols": "P Nb P Nb P Nb P Nb P Nb P Nb P Nb P Nb P Nb P Nb P Nb P Nb P Nb P Nb P Nb P Nb P Nb P Nb P Nb P Nb P Nb P Nb P Nb P Nb P Nb S Nb S Nb S Nb S S Nb S Nb S Nb S S Nb S Nb S Nb S S Nb S Nb S Nb S S Nb S Nb S Nb S S Nb S Nb S Nb S", "substrate_atoms": 50, "positions_from_the_learned_potential_A": [[1.67, 1.66, 6.53], [0.0, 3.33, 7.41], [0.0, 1.66, 9.34], [1.67, 3.33, 10.31], [0.0, 0.0, 12.2], [1.67, 1.67, 13.14], [1.66, 16.65, 15.11], [3.33, 1.67, 16.06], [1.66, 1.73, 17.96], [3.33, 3.43, 18.78], [1.67, 4.99, 6.53], [0.0, 6.66, 7.41], [0.0, 4.99, 9.34], [1.67, 6.66, 10.31], [0.0, 3.33, 12.2], [1.67, 5.0, 13.14], [1.66, 3.32, 15.06], [3.33, 5.01, 15.99], [1.66, 5.04, 17.9], [3.33, 6.7, 18.84], [1.67, 8.33, 6.53], [0.0, 9.99, 7.41], [0.0, 8.33, 9.34], [1.67, 10.0, 10.31], [0.0, 6.67, 12.2], [1.67, 8.34, 13.14], [1.66, 6.64, 15.01], [3.33, 8.27, 15.9], [1.66, 8.2, 17.84], [3.33, 9.95, 18.25], [1.67, 11.66, 6.53], [0.0, 13.33, 7.41], [0.0, 11.66, 9.34], [1.67, 13.33, 10.31], [0.0, 10.0, 12.2], [1.67, 11.67, 13.14], [1.66, 10.0, 15.0], [3.33, 11.73, 15.88], [1.66, 11.79, 17.75], [3.33, 13.22, 18.97], [1.67, 15.0, 6.53], [0.0, 16.66, 7.41], [0.0, 15.0, 9.34], [1.67, 16.67, 10.31], [0.0, 13.34, 12.2], [1.67, 15.0, 13.14], [1.66, 13.42, 15.06], [3.33, 15.02, 16.16], [1.66, 15.06, 18.2], [3.33, 0.19, 18.94], [1.66, 13.97, 34.43], [3.33, 15.48, 33.38], [1.65, 4.62, 33.32], [3.32, 12.45, 33.02], [1.66, 0.54, 33.85], [1.66, 2.45, 32.3], [1.66, 10.68, 32.57], [3.32, 14.23, 31.32], [3.32, 4.66, 31.54], [3.32, 7.46, 31.41], [1.66, 12.44, 30.8], [3.32, 2.36, 30.57], [1.66, 8.92, 30.31], [1.65, 5.19, 29.62], [3.32, 10.81, 29.64], [3.32, 7.08, 28.94], [1.66, 13.45, 28.48], [3.32, 3.69, 28.32], [1.65, 8.52, 27.83], [1.65, 11.13, 27.65], [1.65, 2.03, 27.62], [3.32, 5.62, 26.71], [3.32, 13.18, 26.69], [3.32, 15.79, 26.52], [1.65, 3.95, 26.02], [3.32, 10.85, 25.86], [1.65, 0.56, 25.43], [1.65, 13.56, 24.79], [3.32, 2.43, 24.72], [3.32, 15.37, 24.08], [1.65, 5.0, 23.4], [3.32, 12.01, 23.65], [1.65, 0.09, 22.98], [1.65, 2.64, 22.71], [1.66, 10.26, 22.98], [3.32, 13.98, 21.75], [3.32, 4.64, 21.61], [3.33, 7.19, 21.26], [1.66, 12.2, 21.49], [3.32, 2.17, 20.95], [1.66, 8.93, 20.56], [3.32, 10.84, 20.35]], "relaxed_positions_A": [[1.67, 1.66, 6.53], [0.0, 3.33, 7.41], [0.0, 1.66, 9.34], [1.67, 3.33, 10.31], [0.0, 0.0, 12.2], [1.67, 1.67, 13.14], [1.67, 16.65, 15.11], [3.33, 1.67, 16.06], [1.67, 1.68, 17.96], [3.33, 3.43, 18.83], [1.67, 4.99, 6.53], [0.0, 6.66, 7.41], [0.0, 4.99, 9.34], [1.67, 6.66, 10.31], [0.0, 3.33, 12.2], [1.67, 5.0, 13.14], [1.67, 3.32, 15.06], [3.33, 5.0, 16.0], [1.67, 5.02, 17.92], [3.33, 6.65, 18.94], [1.67, 8.33, 6.53], [0.0, 9.99, 7.41], [0.0, 8.33, 9.34], [1.67, 10.0, 10.31], [0.0, 6.67, 12.2], [1.67, 8.34, 13.14], [1.67, 6.64, 15.02], [3.33, 8.28, 15.93], [1.66, 8.19, 17.88], [3.33, 9.96, 18.32], [1.67, 11.66, 6.53], [0.0, 13.33, 7.41], [0.0, 11.66, 9.34], [1.67, 13.33, 10.31], [0.0, 10.0, 12.2], [1.67, 11.67, 13.14], [1.67, 9.99, 15.02], [3.33, 11.71, 15.89], [1.66, 11.79, 17.76], [3.33, 13.21, 19.03], [1.67, 15.0, 6.53], [0.0, 16.66, 7.41], [0.0, 15.0, 9.34], [1.67, 16.67, 10.31], [0.0, 13.34, 12.2], [1.67, 15.0, 13.14], [1.67, 13.42, 15.06], [3.33, 15.02, 16.17], [1.67, 15.06, 18.21], [3.33, 0.16, 19.01], [1.66, 13.98, 34.52], [3.33, 15.49, 33.46], [1.66, 4.64, 33.41], [3.33, 12.47, 33.11], [1.66, 0.56, 33.94], [1.66, 2.47, 32.38], [1.66, 10.69, 32.66], [3.32, 14.24, 31.41], [3.32, 4.67, 31.62], [3.32, 7.48, 31.49], [1.66, 12.46, 30.88], [3.33, 2.38, 30.65], [1.66, 8.94, 30.4], [1.65, 5.21, 29.7], [3.32, 10.82, 29.72], [3.32, 7.1, 29.03], [1.66, 13.47, 28.57], [3.32, 3.71, 28.4], [1.66, 8.54, 27.91], [1.66, 11.14, 27.73], [1.66, 2.04, 27.71], [3.32, 5.64, 26.8], [3.32, 13.2, 26.78], [3.32, 15.8, 26.61], [1.66, 3.96, 26.11], [3.32, 10.87, 25.94], [1.66, 0.57, 25.52], [1.66, 13.55, 24.85], [3.32, 2.45, 24.79], [3.32, 15.38, 24.17], [1.65, 5.01, 23.42], [3.33, 12.0, 23.73], [1.66, 0.09, 23.07], [1.65, 2.65, 22.73], [1.66, 10.25, 23.05], [3.33, 13.98, 21.78], [3.32, 4.65, 21.65], [3.33, 7.23, 21.35], [1.66, 12.2, 21.55], [3.32, 2.15, 20.99], [1.66, 8.96, 20.67], [3.33, 10.87, 20.4]], "largest_force_eV_per_A": 0.039}, "notes_on_the_results": {"warnings": ["Alone, the slab of NbP has rearranged, moving an atom of Nb by 2.0 Å. Its bare levels are that slab's, and the work is measured against it.", "The new slab is one more start, and not a search of the face's reconstructions, and the second joined cell is one more placing. A lower joined cell would have a higher work, and could have another line-up and dipole. The comparison with measurements had each search's own bare slabs and joined cell, so it doesn't test a work that is found this way.", "The two joined cells are within 0.15 J/m² of each other, so either may form."], "why_null": "Values of shortest_distance_across_A and bonding that aren't known to be sound are left out."}, "run_times": ["structure search with the learned potential PET-MAD and D3 (92 atoms): 154 s on 16 vCPUs (AMD EPYC).", "r²SCAN+rVV10 relaxation of a slab in our DFT code, 3 runs (42 to 92 atoms): 90 to 269 s each on 16 vCPUs (Intel Xeon).", "r²SCAN+rVV10 single point of a slab in our DFT code, 3 runs (42 to 92 atoms): 38 to 148 s each on 16 vCPUs (Intel Xeon).", "r²SCAN+rVV10 single point of a slab in our DFT code, 4 runs (42 to 92 atoms): 30 to 89 s each on 8 vCPUs (AMD EPYC).", "r²SCAN+rVV10 relaxation of a slab in our DFT code (50 atoms): 73 s on 8 vCPUs (AMD EPYC).", "search of a film's placings with the learned potential PET-MAD and D3 (92 atoms): 34 s on 16 vCPUs (Intel Xeon).", "r²SCAN+rVV10 relaxation of a slab in our DFT code (92 atoms): 621 s on 16 vCPUs (AMD EPYC).", "r²SCAN+rVV10 single point of a slab in our DFT code (92 atoms): 85 s on 16 vCPUs (Intel Xeon)."]}